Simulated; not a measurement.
{"property": "how strain changes a hop's barrier", "host": "C54 TiSi2", "formula": "TiSi2", "defect": "Ag on a site of Ti paired with a vacancy of Ti", "symbol": "Ag_Ti–v_Ti", "method": "Plane-wave PAW DFT, in a supercell of 96 sites with 4×4×4 k-points, Methfessel–Paxton smearing of 0.2 eV and the defect's own symmetry, at 0 K and without vibrations, dispersion or spin–orbit coupling. The starts are the lowest form and the highest saddle of the lowest path for long-range travel that a search with elastic bands had found in r²SCAN, without strain and with an older build. That path keeps the vacancy within 4.9 Å of the guest. PBEsol relaxed the atoms to 0.005 eV/Å without strain, and to 0.01 at each strain of the series. The saddle, to twice those forces, came from a minimum-mode search on 2×2×2 k-points that tested its curvature and order once but not its ends, and was mostly followed by relaxations across that mode and our own Newton steps along it. r²SCAN and RPBE each moved the atoms again, without strain. Each method has its own lattice and elastic constants, and its cutoff's middle is 390 eV in PBEsol, 450 eV in r²SCAN and 390 eV in RPBE. Each relaxed cell was searched for lower electronic states of that symmetry. A strained one starts from the unstrained structure and magnetic order, so another form may come lower under strain. Dipoles come from the stress less the perfect supercell's, averaged over the defect's own symmetry.", "known_error": "This kind missed its check against measurements. The main methods missed five measured migration volumes, all small and four of them in metals, by 93% of their mean size on average, and one in its sign. PBEsol came within 15% on average of ten activation volumes of diffusion in Cu, Ag, Au and Al, but those are mostly the vacancy's formation. Five interstitials' anisotropies at rest in bcc metals came within 4% on average, though four were measured only as one range. No compound or saddle's anisotropy was checked. The k-mesh suits the barrier and the migration volume, in which its error mostly cancels, but is coarse for each state's own relaxation volume and dipole. ", "definitions": "Strain and stress are positive in tension. The conventional cell's a lies along x and its b in the plane of x and y, and tensors are listed as xx, yy, zz, yz, xz and xy. The elastic dipole is minus the formation energy's slope in the strain, with the atoms' chemical potentials fixed. The relaxation volume is that energy's slope in the pressure, where 1 Å³ is 6.24 meV/GPa. It's the crystal's change of volume at a fixed number of sites. An atom's listed neighbours are only its nearest, and may leave out bonds that are over about a tenth longer. So these volumes and the series leave out the new site that a vacancy's atom may take elsewhere, which its formation volume and enthalpy would include. The barrier is the saddle's energy over the lowest form's, which needn't lie beside it, and leaves out the defect's formation. The migration dipole is the saddle's less the mean over the lowest form's orientations, and a positive migration volume means that pressure raises the barrier. Under biaxial strain the crystal is a film on the named plane with a free face, and under uniaxial stress a bar along the named direction with free sides, both by linear elasticity.", "notes": ["In this host the slopes under biaxial strain or uniaxial stress may depend on the k-mesh. In three of eight repeats on a finer k-mesh in non-cubic metals, a single defect's slope under biaxial strain or uniaxial stress moved by 12 to 17%, while its volume held.", "Another saddle on the path lay within 0.15 eV of this one, and could become the highest under strain.", "Another path's top lay within 0.15 eV of this saddle, and could come lower under strain.", "The series changes the barrier by more than the margin at which the search met another form. No such rival was strained, so at the larger strains this needn't be the barrier to travel.", "Without strain, one such path runs only along one line, or any equivalent one, and the search found none as low that spreads further."], "host_crystal": {"space_group": "Fddd", "a_b_c_Å": {"PBEsol": [4.761, 8.179, 8.499], "r²SCAN": [4.779, 8.228, 8.52], "RPBE": [4.836, 8.321, 8.611]}, "volume_per_atom_Å3": {"PBEsol": 13.79, "r²SCAN": 13.96, "RPBE": 14.44}, "bulk_modulus_GPa": {"PBEsol": 151, "r²SCAN": 147, "RPBE": 133}, "elastic_constants_in_PBEsol_GPa": {"C11": 336, "C12": 31, "C13": 87, "C22": 338, "C23": 27, "C33": 428, "C44": 76, "C55": 111, "C66": 124}}, "lowest_form": {"structure_in_PBEsol": {"point_group_within_0.04_Å": "1", "in_words": "One Ag has 4 Si at 2.59 to 2.64 Å and 5 Si at 2.83 to 2.88 Å, and lies on a site of Ti, which in the perfect crystal has 10 neighbours at a mean 2.66 Å. A site of Ti, which in the perfect crystal has 10 neighbours at a mean 2.66 Å, is empty, with 4 Si at 2.40 to 2.49 Å and 6 Si at 2.70 to 2.88 Å from its middle.", "nearest_atoms_Å": ["Ag 0.58 1.02 1.04", "Si -1.69 -1.66 -3.08", "Si 0.52 -0.38 -3.09", "Si -1.82 -0.50 0.99", "Si 0.52 -1.83 1.04", "Si 1.87 0.28 -1.08", "Si -0.63 1.86 -1.11", "Si -0.63 0.23 3.24", "Si 1.82 1.79 3.24", "Si 1.77 -2.33 -1.07", "Si -2.94 0.33 -1.07", "Si -2.96 -2.38 -1.03", "Si -0.59 -3.77 -1.06", "Si -1.87 2.44 1.11", "Si 3.09 -0.39 1.12", "Si 3.08 2.45 1.05"]}, "Bader_charges_and_volumes_in_PBEsol": "Ag -0.41 e and 17.5 Å³; the perfect host's Si -0.54 e and 15.6 Å³; the perfect host's Ti +1.08 e and 10.2 Å³", "elastic_dipole_eV": {"PBEsol": [-5.2, 2.4, 2.5, 1.5, -1.0, 0.7], "r²SCAN": [-5.1, 4.4, 2.7, 1.5, -1.0, 0.7], "RPBE": [-4.0, 3.7, 2.9, 1.2, -1.0, 0.5]}, "relaxation_volume_Å3": {"PBEsol": -0.2, "r²SCAN": 0.8, "RPBE": 1.0}}, "saddle": {"structure_in_PBEsol": {"point_group_within_0.04_Å": "1", "in_words": "One Ag has 7 Si at 2.55 to 2.80 Å, and lies on a site of Ti, which in the perfect crystal has 10 neighbours at a mean 2.66 Å. One Ti lies between the sites, with 4 Si at 2.38 to 2.48 Å. A site of Ti, which in the perfect crystal has 10 neighbours at a mean 2.66 Å, is empty, with 2 Si at 2.40 Å, 6 Si at 2.63 to 2.76 Å and 2 Si at 3.00 to 3.12 Å from its middle. A site of Ti, which in the perfect crystal has 10 neighbours at a mean 2.66 Å, is empty, with 3 Si at 2.38 to 2.46 Å, 5 Si at 2.68 to 2.77 Å and 2 Si at 3.03 Å from its middle. The host's other largest moves are Si by 0.40 Å, Si by 0.32 Å, Si by 0.32 Å and Si by 0.30 Å.", "nearest_atoms_Å": ["Ag 2.28 -2.31 0.78", "Ti -0.73 0.72 -0.27", "Si 1.28 1.24 -1.43", "Si -2.80 0.36 0.88", "Si -0.25 0.44 -3.31", "Si 0.91 2.47 2.84", "Si -1.32 1.12 2.80", "Si -2.48 -0.88 -3.36", "Si -0.22 -1.29 0.96", "Si 0.85 -1.29 -1.34", "Si -1.40 2.81 -1.42", "Si 3.43 -3.07 -1.37", "Si 3.42 -1.51 2.99", "Si -2.53 3.02 0.78", "Si 0.96 -3.05 2.96", "Si 2.18 0.59 0.82", "Si -3.70 1.17 -1.30", "Si -1.40 -2.95 -1.35", "Si -3.76 -1.57 -1.28", "Si -0.18 4.56 0.83"]}, "Bader_charges_and_volumes_in_PBEsol": "Ag -0.39 e and 17.0 Å³; Ti +1.08 e and 11.7 Å³", "elastic_dipole_eV": {"PBEsol": [4.0, 7.3, 11.4, -5.3, -8.0, 0.7], "r²SCAN": [4.8, 9.8, 11.9, -5.1, -7.4, 0.7], "RPBE": [5.3, 9.0, 11.3, -4.8, -6.9, 0.6]}, "relaxation_volume_Å3": {"PBEsol": 7.7, "r²SCAN": 9.4, "RPBE": 10.0}}, "hop": {"largest_moves_between_its_ends": "Ti by (-1.2, -2.1, -2.2) Å", "barrier_eV": {"PBEsol": 4.32, "r²SCAN": 4.33, "RPBE": 3.99}, "migration_dipole_eV": {"PBEsol": [9.2, 4.9, 8.9, -5.3, -8.0, 0.7], "r²SCAN": [9.9, 5.4, 9.2, -5.1, -7.4, 0.7], "RPBE": [9.3, 5.3, 8.4, -4.8, -6.9, 0.6]}, "migration_volume_Å3": {"PBEsol": 7.9, "r²SCAN": 8.6, "RPBE": 9.0}, "slopes_of_the_barrier": {"meV_per_%_of_biaxial_strain": {"(0 0 1)": {"PBEsol": -118, "r²SCAN": -130, "RPBE": -124}}, "meV_per_%_of_strain_under_uniaxial_stress": {"[1 0 0]": {"PBEsol": -71, "r²SCAN": -79, "RPBE": -73}}}, "classical_rates_with_an_assumed_prefactor_of_1e13_per_s": {"at_400_°C": {"log10_of_hops_per_s": {"PBEsol": -19.4, "r²SCAN": -19.4, "RPBE": -16.9}, "factor_at_1_GPa_of_pressure": {"PBEsol": 0.43, "r²SCAN": 0.39, "RPBE": 0.38}, "range_of_the_methods_in_decades": 2.5}}}, "agreement_of_the_methods": "Each of the defect's volumes and slopes has 3 methods. Of the 5 that aren't close to zero, they differ on the sign of 1 (the volume of the lowest form), and their range is a median 12% of the largest size.", "series_in_PBEsol": {"hydrostatic_pressure": {"volume_change_%": [-1.5, 0.0, 1.5], "pressure_GPa": [2.35, 0.0, -2.19], "lowest_form": {"mean_distance_from_Ag_to_its_9_nearest_Si_Å": [2.732, 2.749, 2.767], "mean_distance_from_an_empty_site_of_Ti_to_its_neighbours_Å": [2.611, 2.629, 2.647]}, "saddle": {"mean_distance_from_Ag_to_its_7_nearest_Si_Å": [2.684, 2.699, 2.713], "mean_distance_from_an_empty_site_of_Ti_to_its_neighbours_less_any_that_has_left_its_site_Å": [2.689, 2.705, 2.722]}, "barrier_eV": [4.434, 4.322, 4.211]}, "biaxial_strain_on_(0 0 1)": {"strain_%": [-2.0, -1.0, 0.0, 1.0, 2.0], "stress_GPa": [-7.89, -3.73, 0.0, 3.33, 6.28], "volume_change_per_unit_strain": 1.73, "lowest_form": {"mean_distance_from_Ag_to_its_9_nearest_Si_Å": [2.704, 2.726, 2.749, 2.773, 2.798], "mean_distance_from_an_empty_site_of_Ti_to_its_neighbours_Å": [2.587, 2.608, 2.629, 2.65, 2.672]}, "saddle": {"mean_distance_from_Ag_to_its_7_nearest_Si_Å": [2.67, 2.684, 2.699, 2.715, 2.731], "mean_distance_from_an_empty_site_of_Ti_to_its_neighbours_less_any_that_has_left_its_site_Å": [2.667, 2.686, 2.705, 2.726, 2.746]}, "barrier_eV": [4.51, 4.429, 4.322, 4.194, 4.05]}, "uniaxial_stress_along_[1 0 0]": {"strain_%": [-1.0, 0.0, 1.0], "stress_GPa": [-3.27, 0.0, 3.06], "volume_change_per_unit_strain": 0.73, "lowest_form": {"mean_distance_from_Ag_to_its_9_nearest_Si_Å": [2.737, 2.749, 2.762], "mean_distance_from_an_empty_site_of_Ti_to_its_neighbours_Å": [2.62, 2.629, 2.638]}, "saddle": {"mean_distance_from_Ag_to_its_7_nearest_Si_Å": [2.689, 2.699, 2.708], "mean_distance_from_an_empty_site_of_Ti_to_its_neighbours_less_any_that_has_left_its_site_Å": [2.696, 2.705, 2.716]}, "barrier_eV": [4.386, 4.322, 4.245]}}, "run_times": ["PBEsol relaxation and search for lower states of the perfect supercell, in the DFT code (96 atoms): 91 s on 32 vCPUs (AMD EPYC).", "PBEsol relaxation and search for lower states, in the DFT code (95 atoms): 343 s on 32 vCPUs (Intel Xeon).", "PBEsol relaxations and searches for lower states under strain of the perfect supercell, in the DFT code, 3 runs (96 atoms): 197 to 378 s each on 32 vCPUs (AMD EPYC).", "PBEsol relaxations and searches for lower states under strain, in the DFT code, 3 runs (95 atoms): 327 to 869 s each on 32 vCPUs (AMD EPYC, Intel Xeon).", "PBEsol saddle search, in the DFT code (95 atoms): 175 s on 32 vCPUs (Intel Xeon).", "PBEsol saddle search and search for lower states, in the DFT code (95 atoms): 252 s on 32 vCPUs (Intel Xeon).", "PBEsol saddle searches and searches for lower states under strain, in the DFT code, 3 runs (95 atoms): 345 to 1,214 s each on 32 vCPUs (AMD EPYC, Intel Xeon).", "r²SCAN relaxation and search for lower states of the perfect supercell, in the DFT code (96 atoms): 160 s on 32 vCPUs (AMD EPYC).", "r²SCAN relaxation and search for lower states, in the DFT code (95 atoms): 524 s on 32 vCPUs (Intel Xeon).", "r²SCAN saddle search and search for lower states, in the DFT code (95 atoms): 521 s on 32 vCPUs (Intel Xeon).", "RPBE relaxation and search for lower states of the perfect supercell, in the DFT code (96 atoms): 89 s on 32 vCPUs (AMD EPYC).", "RPBE relaxation and search for lower states, in the DFT code (95 atoms): 191 s on 32 vCPUs (AMD EPYC).", "RPBE saddle search and search for lower states, in the DFT code (95 atoms): 426 s on 32 vCPUs (Intel Xeon)."]}